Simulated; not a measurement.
{"formula": "La3HfBi5", "space_group": "P6_3/mcm", "property": "surface energy and work function", "of": {"face": "(0 0 0 1)", "terminations": ["La3Bi3, with HfBi2 at 1.63 Å beneath it as cut", "HfBi2, with La3Bi3 at 1.63 Å beneath it as cut"]}, "method": {"name": "r²SCAN+rVV10 on a slab", "program": "dft", "known_error": "In our r²SCAN tests, work functions were 0.2 eV too low on average and up to 0.7 (37 faces of 16 crystals), and five elements' mean surface energies within 21% of measurement; compounds' are untested."}, "notes": ["The surface stress is rough: in our test on one face of a metal, it went from 0.8 to 1.9 N/m with the mesh and the thickness.", "The slab's two sides differ, so its energy and stress are their means, and any pair of numbers is in the order of the terminations.", "The slab is bare and stoichiometric. A learned potential (PET-OMat) chose its cut and starting positions, from which r²SCAN+rVV10 relaxed it, with its middle held. A reconstruction may have been missed, and no other thickness was tried.", "The values leave out spin–orbit coupling."], "structure": {"cell": {"a": 9.812, "c": 6.507}, "sites": [["La", "6g", 0.3811, 0, 0.25], ["Hf", "2b", 0, 0, 0], ["Bi", "4d", "1/3", "2/3", 0], ["Bi", "6g", 0.7416, 0, 0.25]], "relaxed_in": "r²SCAN+rVV10", "starting_structure": "a measured one from the Crystallography Open Database", "slab": {"atoms": 36, "thickness_A": 13.0, "surface_cell": {"a": 9.81, "b": 9.81, "gamma": 120.0}}}, "values": {"mean_surface_energy_J_per_m2": 1.04, "work_function_eV": [3.45, 3.83], "mean_tensile_surface_stress_averaged_over_directions_N_per_m": 0.4, "outer_atoms_move_out_from_slab_middle_A": [{"La": -0.22, "Bi": 0.13}, {"Hf": -0.36, "Bi": -0.18}]}, "ground_state": {"method": "r²SCAN+rVV10", "program": "dft", "energy_above_hull_meV_per_atom": 0, "magnetic_order": "none"}, "notes_on_the_results": {"notes": ["The cut breaks 14.4 La–Bi (3.47 Å), 3.6 Hf–Bi (3.01 Å), 3.6 La–La (4.00 Å), 2.4 Bi–Bi (3.25 Å) and 1.2 Hf–Hf (3.25 Å) bonds per nm², for the two new faces together.", "Another cut of this face gives 1.02 J/m²."]}, "run_times": {"this_property": ["The learned potential PET-OMat, first guess at the structure, which DFT may not use (18 atoms): 10 s on 4 vCPUs (AMD EPYC).", "The learned potential PET-OMat, screening and relaxations of candidate slabs, 3 runs (at most 112 atoms): from 47 s (1 face) to 5.0 min (11 faces) on 16 vCPUs, summing to 6.9 min.", "r²SCAN+rVV10 relaxation in a fixed cell, 5 runs (cell with vacuum): from 46 s (36 atoms, 16 k-points, 6 steps) to 5.3 min (72 atoms, 12 k-points, 7 steps) on 16 vCPUs (Intel Xeon), summing to 12 min.", "r²SCAN+rVV10 single point, 9 runs: from 25 s (18 atoms, 360 k-points) to 4.9 min (72 atoms, 24 k-points, cell with vacuum) on 16 vCPUs (Intel Xeon), summing to 18 min.", "Together these used 9.9 vCPU-hours.", "These runs were for 5 cuts of its faces together."]}}